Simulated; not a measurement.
{"formula": "EuBiO2I", "space_group": "P2_1/m", "property": "band gap", "method": {"name": "HSE06, without phonons or spin–orbit coupling", "program": "our DFT code", "known_error": "In our tests on three rock-salt chalcogenides of divalent europium, HSE06's gap was 1 to 1.5 eV narrower than the measured one, and we have no test on its other compounds."}, "notes": ["With divalent europium this gap depends on the code: VASP's is usually about 0.3 eV narrower than our DFT code's.", "Spin–orbit coupling, which is left out, may narrow or close this gap.", "In our tests on 266 insulators with bismuth, it took 0.45 eV off the gap in the median, and up to 1.7.", "HSE06's band edges were sought on its k-mesh, at points where the ground state's bands lie at or near their edges, and where its own levels pointed to a narrower gap. So a place that symmetry doesn't fix is usually taken from those bands, and is only rough.", "HSE06 with spin–orbit coupling isn't set up here for magnets.", "Coordinates of k are in the reciprocal axes of the conventional cell.", "The remaining notes are on the crystal's structure and ground state.", "r²SCAN can make the volume of a compound of divalent Eu 5% too small.", "r²SCAN puts europium's filled 4f states too high, so the real gap may be much wider than r²SCAN's.", "r²SCAN can choose the wrong magnetic order, or give one to a crystal that really has none."], "caution": "The crystal's structure or ground state is in some doubt; see the notes after the results.", "structure": {"cell": {"a": 7.508, "b": 4.252, "c": 7.921, "beta": 104.16}, "sites": [["Eu", "2e", 0.1636, 0.25, 0.4193], ["Bi", "2e", 0.1485, 0.25, 0.9076], ["O", "2e", 0.9745, 0.25, 0.0977], ["O", "2e", 0.9908, 0.25, 0.6463], ["I", "2e", 0.5564, 0.25, 0.2848]], "relaxed_in": "r²SCAN", "starting_structure": "a calculated one from the Open Quantum Materials Database"}, "values": {"band_gap_eV": 1.68, "gap_type": "direct", "valence_top_at": "near k = (0.12, 0.37, 0.2)", "conduction_bottom_at": "near k = (0.12, 0.37, 0.2)", "least_direct_gap_eV": 1.68, "band_gap_with_spin_orbit_eV": null}, "ground_state": {"method": "r²SCAN", "program": "our DFT code", "energy_above_hull_meV_per_atom": 47, "band_gap_eV": 0.25, "band_gap_with_spin_orbit_eV": 0.0, "magnetic_order": "ferromagnetic", "kind_of_order_is_decided_in_this_method": false}, "notes_on_the_results": {"notes": ["Both edges belong to the majority spin.", "The valence bands are as high at the zone-boundary point k = (0, 0.5, 0), to within 0.01 eV.", "The remaining notes are on the crystal's structure and ground state.", "Another structure of this formula, one built by analogy with a form of SrBiO₂I, in space group Cmcm, lies 22 meV per atom below the crystal.", "Going by its formulas, the lowest mixture of competing phases holds more trivalent Eu than the crystal does. r²SCAN binds that ion too weakly, and so puts the crystal too low against that mixture.", "The magnetic order is undecided, since the lowest states are too close to rank with confidence."]}, "run_times": {"this_property": ["Our DFT code, HSE06 single point with band energies (10 atoms, 45 k-points, bands at 10 k-points, spin-polarised): 80 s on 16 vCPUs (Intel Xeon)."]}}